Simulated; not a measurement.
{"formula": "C4H8AgN3S", "space_group": "P2_1/m", "property": "relaxed structure and formation energy", "method": {"name": "r²SCAN+rVV10", "program": "dft", "known_error": "On molecular and organic crystals with hydrogen in our tests, none with a Hubbard U, it put 14 formation energies 0.1 eV per atom below their measured enthalpies, and made volumes 5% too small, on average. Its competing phases and elements may have used any of our builds. Put on one zero, their energies agreed within 0.13 meV per atom in nine of ten, but about one magnetic run in fifty ended in another state."}, "notes": ["The hull is built from a list of measured and predicted phases of these elements, in the same method. Most of those were relaxed by a learned potential and then loosely by DFT, which in a few left the potential's cell as it was.", "In our tests the cohesive energies of 22 transition metals missed by 0.4 eV per atom on average, and a compound carries its elements' errors in proportion.", "The formation energy leaves out zero-point energy, which matters with so much hydrogen, and in our tests those of compounds rich in N–H bonds lay 0.06 to 0.19 eV per atom below their measured enthalpies.", "An organic compound can lie far above the hull and still keep, since its bonds change only over high barriers.", "The groups are judged by their atoms' distances, and leave out bonds to metals.", "A label such as Ag1 counts that element's sites, in the structure's order.", "The formation energy is relative to fcc Ag, graphite, N₂ molecules, H₂ molecules and orthorhombic S₈.", "Our list of phases has no other structure of this formula, so none was compared.", "r²SCAN+rVV10 puts Cu's and Ag's filled d levels too high, so such a compound's gap is typically 0.6 to 1.1 eV too narrow, and can close."], "structure": {"cell": {"a": 6.942, "b": 14.713, "c": 7.06, "beta": 88.99}, "sites": [["Ag", "2e", 0.1018, 0.25, 0.4536], ["Ag", "2e", 0.379, 0.25, 0.128], ["C", "2e", 0.3017, 0.25, 0.6651], ["C", "2e", 0.8411, 0.25, 0.3166], ["C", "4f", 0.1932, 0.6082, 0.1703], ["C", "4f", 0.2574, 0.008, 0.6846], ["C", "4f", 0.4074, 0.0227, 0.226], ["N", "2e", 0.4157, 0.25, 0.7847], ["N", "2e", 0.6973, 0.25, 0.2338], ["N", "4f", 0.3755, 0.5666, 0.2168], ["N", "4f", 0.4189, 0.5513, 0.7227], ["H", "4f", 0.0966, 0.6118, 0.2944], ["H", "4f", 0.1221, 0.5702, 0.0591], ["H", "4f", 0.1346, 0.5345, 0.6495], ["H", "4f", 0.2229, 0.6767, 0.1205], ["H", "4f", 0.2189, 0.0487, 0.8093], ["H", "4f", 0.2888, 0.0537, 0.5658], ["H", "4f", 0.3956, 0.6192, 0.7254], ["H", "4f", 0.485, 0.6103, 0.2423], ["S", "4f", 0.2263, 0.0988, 0.1779]], "relaxed_in": "r²SCAN+rVV10", "before_relaxation": {"source": "a measured one from the Crystallography Open Database", "space_group": "P2_1/m", "cell": {"a": 7.148, "b": 14.776, "c": 7.337, "beta": 92.42}, "sites": [["Ag", "2e", 0.1041, 0.25, 0.4412], ["Ag", "2e", 0.3751, 0.25, 0.1183], ["C", "2e", 0.3031, 0.25, 0.6566], ["C", "2e", 0.8422, 0.25, 0.3033], ["C", "4f", 0.1982, 0.6084, 0.1777], ["C", "4f", 0.2584, 0.0047, 0.6855], ["C", "4f", 0.4086, 0.0237, 0.2244], ["N", "2e", 0.4055, 0.25, 0.7782], ["N", "2e", 0.6965, 0.25, 0.2316], ["N", "4f", 0.3773, 0.565, 0.2228], ["N", "4f", 0.42, 0.5522, 0.7293], ["H", "4f", 0.1249, 0.6104, 0.2842], ["H", "4f", 0.1323, 0.5746, 0.0836], ["H", "4f", 0.1496, 0.5326, 0.6648], ["H", "4f", 0.2196, 0.6689, 0.1356], ["H", "4f", 0.2386, 0.0452, 0.7853], ["H", "4f", 0.2804, 0.0392, 0.5776], ["H", "4f", 0.4028, 0.6098, 0.7247], ["H", "4f", 0.4708, 0.5997, 0.2507], ["S", "4f", 0.2306, 0.0985, 0.1721]]}}, "values": {"formation_energy_eV_per_atom": -0.071, "energy_above_hull_meV_per_atom": 180, "cohesive_energy_eV_per_atom": 4.2, "band_gap_eV": 3.82, "gap_is_direct": false, "least_direct_gap_eV": 3.85, "density_g_per_cm3": 2.19, "volume_Å3_per_atom": 10.6, "magnetic_order": "none", "covalent_groups_of_non_metals_per_formula_unit": {"CN": 1, "C3H8N2S": 1}, "dimensions_of_bonding": 2, "is_polar": false, "nearest_neighbours_Å": {"N–H": 1.01, "C–H": 1.09, "C–N": 1.17, "C–S": 1.72, "Ag–C": 2.06, "Ag–N": 2.35}, "neighbours": {"Ag1": "2 C at 2.06 and 2.07 Å (161° apart) and 1 Ag at 2.97 Å", "Ag2": "2 N at 2.35 and 2.43 Å, 2 S at 2.49 Å and 1 Ag at 2.97 Å [AgN₂S₂ tetrahedron, angles 100 to 127°]", "C1 and C2": "1 N at 1.17 Å and 1 Ag at 2.06 to 2.07 Å (N–C–Ag 178 to 180°)", "C3 and C4": "3 H at 1.09 to 1.10 Å and 1 N at 1.45 Å", "C5": "2 N at 1.33 Å (118° apart) and 1 S at 1.72 Å", "N1 and N2": "1 C at 1.17 Å and 1 Ag at 2.35 to 2.43 Å (C–N–Ag 131 to 168°)", "N3 and N4": "1 H at 1.01 Å and 2 C at 1.33 to 1.45 Å (C–N–C 125°)", "H1, H2, H3, H4, H5 and H6": "1 C at 1.09 to 1.10 Å", "H7 and H8": "1 N at 1.01 Å, facing 1 N at 2.05 to 2.18 Å (N–H···N 145 to 168°)", "S": "1 C at 1.72 Å and 1 Ag at 2.49 Å (C–S–Ag 107°)"}, "lowest_mixture_of_other_formulas": [{"formula": "(NH4)2S", "space_group": "Fm-3m", "share_of_atoms": 0.539, "formation_energy_eV_per_atom": -0.377, "structure_is_from": "OQMD"}, {"formula": "C3H6N6", "space_group": "P2_1/c", "share_of_atoms": 0.196, "formation_energy_eV_per_atom": -0.23}, {"formula": "C", "share_of_atoms": 0.196}, {"formula": "Ag", "share_of_atoms": 0.039}, {"formula": "Ag2S", "space_group": "P2_1/c", "share_of_atoms": 0.029, "formation_energy_eV_per_atom": -0.107, "structure_is_from": "the Materials Project"}], "energy_above_that_mixture_meV_per_atom": 180}, "measured": ["Measured at 298 K: a = 7.148 Å, b = 14.776 Å, c = 7.337 Å and β = 92.42° (source paper unknown; COD 4321218). The relaxed volume is 6.9% smaller. In the measured cell, the relaxed fractional coordinates put every atom but H within 0.10 Å of its measured place, and every H within 0.24 Å. A measured place of H is often rough, above all where it was found with X-rays, which hardly see H and put it too near the atom that it is bonded to. One C atom's nearest N in the measured crystal lies at 1.13 Å, and in the relaxed one those two lie 1.17 Å apart. Either the calculation or the measurement may be at fault, since published coordinates are often much less sure than the cell."], "notes_on_the_results": {"notes": ["DFT reaches this structure both by itself and after a learned potential has taken the relaxation's first steps. No distortion of lower symmetry was looked for, except any that an order of spins or orbitals brings, so the crystal may be unstable against one.", "Its volume ends 7% smaller than in the measured structure from which it began. The calculation leaves out thermal and zero-point expansion.", "The strongest bonds, judged by their lengths, form layers, and the shortest contact between those is H–H at 2.16 Å. Between atoms other than H it is N–N at 3.06 Å.", "No moments survive from a start with parallel spins.", "The band gap is indirect, from a point near k = (0.34, 0, −0.25) to the zone-boundary point k = (0, 0.5, 0.5). The least direct gap lies at the zone-boundary point k = (0, 0, 0.5). Here k is in the reciprocal axes of the conventional cell."]}, "run_times": {"relaxation_and_ground_state": ["The learned potential PET-MAD, first guess at the structure, which DFT may not use (68 atoms): 30 s on 4 vCPUs (AMD EPYC).", "r²SCAN+rVV10 single point, 2 runs (68 atoms, 12 k-points, spin-polarised): 15 s each on 16 vCPUs (AMD EPYC).", "r²SCAN+rVV10 relaxation, 5 runs (68 atoms): from 17 s (16 k-points, 2 steps) to 41 s (12 k-points, 14 steps) on 16 vCPUs (AMD EPYC), summing to 2.1 min.", "r²SCAN+rVV10 single point with band energies, 3 runs (68 atoms, 16 k-points): from 20 s (bands at 20 k-points) to 27 s (bands at 45 k-points) on 16 vCPUs (AMD EPYC), summing to 73 s.", "Together these used 63 vCPU-minutes."]}}